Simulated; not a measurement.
{"formula": "Na2Li2ZnTeO6", "space_group": "C2", "property": "relaxed structure and formation energy", "method": {"name": "r²SCAN", "program": "dft", "known_error": "On oxides and halides in our tests, it missed measured formation enthalpies by 0.07 eV per atom and volumes by 1% on average. Its competing phases and elements may have used any of our builds. Put on one zero, their energies agreed within 0.13 meV per atom in nine of ten, but about one magnetic run in fifty ended in another state."}, "notes": ["A learned potential took the relaxation's first steps, and DFT finished it. No distortion of lower symmetry was looked for, except any that an order of spins or orbitals brings, so the crystal may be unstable against one.", "The values with spin–orbit coupling rest on a further run, with no atom moved. All the others leave it out.", "The hull is built from a list of measured and predicted phases of these elements, in the same method. Most of those were relaxed by a learned potential and then loosely by DFT, which in a few left the potential's cell as it was.", "A label such as Na1 counts that element's sites, in the structure's order.", "Our list of phases has no other structure of this formula, so none was compared.", "The gap in r²SCAN is typically 20 to 30% too narrow, by our tests."], "values": {"formation_energy_eV_per_atom": -1.785, "energy_above_hull_meV_per_atom": 0, "cohesive_energy_eV_per_atom": 3.96, "band_gap_eV": 3.25, "gap_is_direct": false, "least_direct_gap_eV": 3.35, "density_g_per_cm3": 4.6, "volume_Å3_per_atom": 10.49, "magnetic_order": "none", "formation_energy_with_spin_orbit_eV_per_atom": -1.779, "band_gap_with_spin_orbit_eV": 3.25, "least_direct_gap_with_spin_orbit_eV": 3.36, "dimensions_of_bonding": 3, "is_polar": true, "nearest_neighbours_Å": {"Te–O": 1.94, "Zn–O": 2.07, "Li–O": 2.08, "Na–O": 2.28}, "neighbours": {"Na1 and Na2": "6 O at 2.28 to 2.42 Å [NaO₆ octahedron, angles 74 to 108°]", "Li1": "6 O (2 at 2.08, 2 at 2.09 and 2 at 2.69 Å) [LiO₆ octahedron, uneven bonds, angles 80 to 107°]", "Li2": "6 O (2 at 2.14, 2 at 2.18 and 2 at 2.24 Å) [LiO₆ octahedron, angles 78 to 98°]", "Zn": "6 O (2 at 2.07, 2 at 2.14 and 2 at 2.19 Å) [ZnO₆ octahedron, angles 78 to 97°]", "Te": "6 O (4 at 1.94 and 2 at 1.95 Å) [TeO₆ octahedron, angles 87 to 93°]", "O1 and O3": "1 Te at 1.94 to 1.95 Å, 2 Li at 2.08 to 2.24 Å, 1 Zn at 2.14 to 2.19 Å and 2 Na at 2.34 to 2.42 Å", "O2": "1 Te at 1.94 Å, 1 Zn at 2.07 Å, 2 Li at 2.14 and 2.69 Å and 2 Na at 2.28 Å"}, "shortest_distances_of_other_pairs_Å": {"Na–Na": 2.9, "Na–Li": 2.95, "Li–Te": 2.97, "Li–Zn": 3.05, "Na–Zn": 3.08, "Li–Li": 3.21}, "lowest_mixture_of_other_formulas": [{"formula": "Li4ZnTeO6", "space_group": "C2", "share_of_atoms": 0.5, "formation_energy_eV_per_atom": -1.871, "structure_is_from": "OQMD"}, {"formula": "Na4ZnTeO6", "space_group": "C2", "share_of_atoms": 0.5, "formation_energy_eV_per_atom": -1.699, "structure_is_from": "OQMD"}], "energy_above_that_mixture_meV_per_atom": 0}, "structure": {"cell": {"a": 5.3, "b": 9.184, "c": 5.399, "beta": 106.73}, "sites": [["Na", "2a", 0, 0, 0], ["Na", "2a", 0, 0.3159, 0], ["Li", "2a", 0, 0.6414, 0], ["Li", "2b", 0, 0.1734, 0.5], ["Zn", "2b", 0, 0.8376, 0.5], ["Te", "2b", 0, 0.5056, 0.5], ["O", "4c", 0.2024, 0.6575, 0.7219], ["O", "4c", 0.2219, 0.3539, 0.701], ["O", "4c", 0.2345, 0.5065, 0.2832]], "relaxed_in": "r²SCAN", "before_relaxation": {"source": "a calculated one from the Open Quantum Materials Database", "space_group": "C2", "cell": {"a": 5.316, "b": 9.115, "c": 5.378, "beta": 107.7}, "sites": [["Na", "2a", 0, 0, 0], ["Na", "2a", 0, 0.3168, 0], ["Li", "2a", 0, 0.6523, 0], ["Li", "2b", 0, 0.1699, 0.5], ["Zn", "2b", 0, 0.8367, 0.5], ["Te", "2b", 0, 0.5034, 0.5], ["O", "4c", 0.2061, 0.657, 0.7265], ["O", "4c", 0.2241, 0.3482, 0.7064], ["O", "4c", 0.2354, 0.5059, 0.2831]]}}, "notes_on_the_results": {"notes": ["Through its 6 O, each Na shares edges with 3 Na, 5 Li, 2 Zn and 2 Te, and corners with 2 Li, 2 Zn and 2 Te. Through its 6 O, Li1 shares edges with 6 Na, 2 Li, 2 Zn and 2 Te, and corners with 2 Li (Li–O–Li 167°), 2 Zn and 2 Te. Through its 6 O, Li2 shares edges with 4 Na, 2 Li, 3 Zn and 3 Te, and corners with 4 Na and 2 Li (Li–O–Li 167°). Through its 6 O, Zn shares edges with 4 Na, 5 Li and 3 Te, and corners with 4 Na and 2 Li. Through its 6 O, Te shares edges with 4 Na, 5 Li and 3 Zn, and corners with 4 Na and 2 Li.", "The formation energy is relative to bcc Na, bcc Li, hcp Zn, trigonal Te and O₂ molecules.", "No moments survive from a start with parallel spins.", "The band gap is indirect, from the zone-boundary point k = (0, 0, 0.5) to Γ. The least direct gap lies at Γ. Here k is in the reciprocal axes of the conventional cell."]}, "run_times": {"relaxation_and_ground_state": ["The learned potential PET-MAD, first guess at the structure, which DFT may not use (12 atoms): 21 s on 4 vCPUs (Intel Xeon).", "r²SCAN single point, 3 runs (12 atoms): from 9 s (45 k-points) to 28 s (84 k-points, spin-polarised) on 4 vCPUs (Intel Xeon), summing to 64 s.", "r²SCAN relaxation (12 atoms, 84 k-points, 6 steps): 21 s on 4 vCPUs (Intel Xeon).", "r²SCAN single point with band energies (12 atoms, 80 k-points, bands at 150 k-points): 9 s on 16 vCPUs (Intel Xeon).", "r²SCAN single point with band energies (12 atoms, 80 k-points, bands at 27 k-points): 17 s on 4 vCPUs (Intel Xeon).", "r²SCAN+SOC single point with band energies (12 atoms, 45 k-points, bands at 12 k-points): 10 s on 16 vCPUs (Intel Xeon).", "Together these used 13 vCPU-minutes."]}}